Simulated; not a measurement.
{"material": "amorphous Si₀.₇Zn₀.₃O₁.₇ on monolayer WS₂", "family": "amorphous insulators on monolayer channels", "design": {"channel": "WS2", "host": "Si", "guest": "Zn", "share": 0.3, "nitrogen": 0}, "what": "one periodic stack of amorphous Si₀.₇Zn₀.₃O₁.₇ and monolayer WS₂, with two interfaces", "formula": "W12Zn15H8O89S24Si35", "method": "A stack is periodic, with one perfect trigonal prismatic sheet of 12 formula units between the two faces of a film of the insulator. The film was melted and quenched alone by the learned potential PET-MAD, with every mass set to 25 u, and four hydrogens on each face, which extra anions balance (two H₂O in an oxide). Restraints kept it within 21 Å, the anions apart, and each hydrogen on an anion near its face. That potential, with D3's dispersion, laid the sheet on the film and set the stack's height. Then r²SCAN+rVV10 relaxed its atoms for up to about eight steps at Γ, and r²SCAN at one other k-point lined up the sheet and the film's middle by the potentials at their atoms. The insulator's edges are medians over 6 cells of the glass alone, which PET-MAD quenched and r²SCAN relaxed. They are from PBE0 with 1/ε∞ of exact exchange, in one snapshot of PET-MAD's zero-point and 300 K vibrations. The sheet is cut from the 2H crystal, as r²SCAN+rVV10 relaxes that. Its edges are the free sheet's in HSE06, each moved as spin–orbit coupling moves r²SCAN's. The code is our DFT code, but for the crystal, the spin–orbit shifts and the glass's ε∞, which are VASP's.", "check_against_measurements": {"summary": "This method failed its check, against 20 barriers for holes by photoemission on MoS₂ and WS₂ of one or more layers. A change of insulator was 1.31 eV off (root mean square), where 0.5 was allowed and predicting no change gives 1.28. The values were 1.0 eV off, and the worst, one each of TiO₂ and ZnO, 2.5 eV. Three changes of channel on silica were 0.95 eV off, against 0.57. Six conduction edges by internal photoemission were from 0.4 eV too low to 1.4 eV too high. These figures are from before hydrogen was tethered to the anions in the melt. The channel's gap, which the barrier for electrons subtracts, is unchecked, as are the density, the permittivity and the bonds.", "properties": {}}, "caveats": ["The barriers rest on the dipoles of the film's faces, which the potential and the assumed amount of hydrogen set, and the standard errors leave that out. The potential feels no long-range field, and nothing keeps a film unpolarised. So a stack's barriers are for the film's middle, between faces whose own can differ by 2 eV. An insulator that is grown on a sheet may meet it quite differently, and its screening of the sheet's gap isn't included.", "A stack has a gap if r²SCAN gives it over 0.3 eV at its one k-point. The others are averaged in, and the mean is unsound if they are the majority.", "By our own rule, a cell is partly crystallised if its cations' strongest Bragg peak is over half a perfect crystal's. Glassy ones have 0.15 to 0.4 of it, and some lie between.", "The hybrid's gaps of these glasses can miss those of real films by about 2 eV either way. Silica's is 9.9 eV against a measured 8.9 (Afanas'ev and Stesmans, 2000).", "The quick quench leaves defects in some films, such as molecules of water, or silicon with under four anions."], "against_photoemission": "This very pair wasn't compared. In the check's SiO₂ on monolayer WS₂, the barrier for holes is 0.97 eV above one group's measured value. In the check's SiO₂ on multilayer WS₂, the insulator's conduction edge over the channel's valence edge is 0.59 eV above one group's measured value, and the barrier for holes is 0.85 eV above one group's measured value. This design may miss by another amount.", "this_stack": {"electron_barrier_ev": 1.833, "hole_barrier_ev": 3.678, "r2scan_gap_at_one_k_point_ev": 2.478}, "mean_of_all_stacks": {"electron_barrier_ev": 1.746, "hole_barrier_ev": 3.765, "percent_with_a_gap": 100.0}, "partly_crystallised": false, "strongest_bragg_peak_of_the_cations": 0.211, "closest_pair_across_without_hydrogen": {"atoms": "S–O", "angstrom": 2.98}, "hydrogens_on_no_anion": 0, "oxygens_with_two_or_more_hydrogens": 0, "silicons_with_under_four_anions": 0, "quench_ps": 14.7, "structure_from_learned_potential": {"lattice_angstrom": [[10.97, 0.0, 0.0], [-5.485, 9.5, 0.0], [0.0, 0.0, 28.726]], "sites_fractional": [["W", 0.1537, 0.6557, 0.0501], ["S", 0.8201, 0.3221, 0.9953], ["S", 0.8214, 0.3221, 0.1038], ["W", 0.3203, 0.9885, 0.0496], ["S", 0.987, 0.6556, 0.9955], ["S", 0.9875, 0.6565, 0.1047], ["W", 0.1539, 0.1553, 0.0497], ["S", 0.8197, 0.821, 0.9956], ["S", 0.8194, 0.8221, 0.1038], ["W", 0.3197, 0.4881, 0.0501], ["S", 0.9868, 0.155, 0.9953], ["S", 0.9853, 0.1542, 0.1032], ["W", 0.4868, 0.8232, 0.0499], ["S", 0.1543, 0.489, 0.9955], ["S", 0.1532, 0.4884, 0.1045], ["W", 0.4868, 0.3218, 0.0498], ["S", 0.153, 0.9885, 0.9952], ["S", 0.1542, 0.9893, 0.1036], ["W", 0.6541, 0.6553, 0.0501], ["S", 0.3203, 0.3221, 0.9957], ["S", 0.3202, 0.3217, 0.1042], ["W", 0.8188, 0.9875, 0.0494], ["S", 0.487, 0.656, 0.9963], ["S", 0.487, 0.6557, 0.1043], ["W", 0.6536, 0.1555, 0.0498], ["S", 0.32, 0.8219, 0.9953], ["S", 0.3206, 0.823, 0.1043], ["W", 0.8216, 0.489, 0.0501], ["S", 0.4874, 0.1561, 0.9953], ["S", 0.4867, 0.1556, 0.1041], ["W", 0.9868, 0.8218, 0.0499], ["S", 0.6549, 0.4887, 0.9961], ["S", 0.6536, 0.4884, 0.1044], ["W", 0.9872, 0.3226, 0.0495], ["S", 0.6533, 0.9893, 0.9952], ["S", 0.6541, 0.9896, 0.1042], ["O", 0.3652, 0.1868, 0.6304], ["O", 0.881, 0.4089, 0.5368], ["Si", 0.1359, 0.367, 0.7821], ["Si", 0.0106, 0.5188, 0.8334], ["O", 0.3935, 0.7036, 0.7275], ["Si", 0.1448, 0.2325, 0.2534], ["O", 0.2913, 0.9788, 0.4048], ["O", 0.5958, 0.9868, 0.636], ["O", 0.4162, 0.908, 0.4578], ["O", 0.2705, 0.7525, 0.6569], ["Zn", 0.2781, 0.1302, 0.3793], ["Si", 0.3339, 0.2904, 0.814], ["Si", 0.1085, 0.7842, 0.782], ["O", 0.2702, 0.4347, 0.7469], ["Si", 0.0998, 0.8599, 0.3213], ["Zn", 0.6152, 0.0463, 0.5715], ["O", 0.5149, 0.5739, 0.6956], ["O", 0.6005, 0.2128, 0.5972], ["O", 0.6881, 0.6774, 0.8495], ["O", 0.4676, 0.446, 0.8202], ["O", 0.2698, 0.0668, 0.216], ["Zn", 0.1026, 0.6544, 0.2462], ["O", 0.6079, 0.1214, 0.3663], ["O", 0.7752, 0.8561, 0.253], ["O", 0.9813, 0.8102, 0.2787], ["Si", 0.1189, 0.3231, 0.3935], ["O", 0.16, 0.3938, 0.4438], ["Si", 0.2533, 0.88, 0.4509], ["O", 0.1126, 0.32, 0.5328], ["O", 0.2265, 0.2777, 0.3722], ["O", 0.5327, 0.807, 0.288], ["O", 0.6623, 0.9525, 0.4364], ["Si", 0.8151, 0.8341, 0.8629], ["Si", 0.6071, 0.2552, 0.3406], ["Si", 0.1726, 0.8437, 0.5449], ["O", 0.9303, 0.4604, 0.8838], ["O", 0.1277, 0.4848, 0.8151], ["O", 0.0278, 0.0687, 0.2693], ["Si", 0.6245, 0.1324, 0.2455], ["O", 0.454, 0.5671, 0.3351], ["O", 0.9845, 0.2815, 0.7571], ["O", 0.4321, 0.9554, 0.7216], ["O", 0.3695, 0.413, 0.4966], ["Si", 0.5713, 0.9499, 0.4793], ["O", 0.1962, 0.9266, 0.4957], ["Zn", 0.1846, 0.6543, 0.3879], ["O", 0.6266, 0.239, 0.2845], ["O", 0.9983, 0.4985, 0.2829], ["O", 0.1494, 0.7172, 0.442], ["O", 0.6966, 0.8173, 0.6508], ["O", 0.0691, 0.6844, 0.8281], ["O", 0.3452, 0.1777, 0.8503], ["O", 0.8542, 0.422, 0.8061], ["O", 0.0894, 0.9753, 0.3528], ["Zn", 0.8466, 0.0827, 0.7444], ["Si", 0.5828, 0.5155, 0.8617], ["O", 0.8828, 0.9133, 0.8141], ["Si", 0.7889, 0.5102, 0.6599], ["O", 0.4585, 0.2515, 0.3481], ["Si", 0.6769, 0.7024, 0.69], ["Si", 0.1173, 0.4639, 0.303], ["O", 0.9888, 0.0118, 0.7341], ["O", 0.8798, 0.47, 0.6923], ["Si", 0.2425, 0.6132, 0.6264], ["Si", 0.3005, 0.9507, 0.2401], ["O", 0.1177, 0.4559, 0.3608], ["Si", 0.3511, 0.0902, 0.8045], ["O", 0.256, 0.5072, 0.6633], ["O", 0.6697, 0.9984, 0.7736], ["Zn", 0.7562, 0.0799, 0.388], ["O", 0.7183, 0.0615, 0.2586], ["O", 0.1315, 0.2548, 0.1984], ["Si", 0.7726, 0.3699, 0.859], ["O", 0.7365, 0.4009, 0.3584], ["Si", 0.5248, 0.3026, 0.613], ["Si", 0.3731, 0.7195, 0.5393], ["O", 0.6581, 0.1958, 0.7261], ["Zn", 0.6228, 0.1632, 0.6617], ["O", 0.9644, 0.7676, 0.7624], ["O", 0.64, 0.096, 0.5088], ["O", 0.7823, 0.6471, 0.6768], ["Si", 0.3612, 0.552, 0.7078], ["O", 0.9308, 0.8221, 0.8949], ["O", 0.0923, 0.5405, 0.6004], ["Zn", 0.9859, 0.1775, 0.5677], ["O", 0.3727, 0.7555, 0.3612], ["O", 0.7598, 0.9216, 0.893], ["Zn", 0.4505, 0.9462, 0.3839], ["O", 0.4658, 0.004, 0.2375], ["O", 0.8505, 0.0886, 0.6751], ["Zn", 0.6963, 0.3051, 0.5161], ["O", 0.2656, 0.5989, 0.2868], ["O", 0.0828, 0.3135, 0.2847], ["O", 0.208, 0.8053, 0.2122], ["Zn", 0.8975, 0.5402, 0.3373], ["O", 0.5157, 0.4006, 0.5729], ["Si", 0.8928, 0.8651, 0.7616], ["O", 0.1804, 0.7404, 0.7422], ["O", 0.5317, 0.8259, 0.5197], ["Si", 0.3202, 0.7915, 0.7104], ["Si", 0.5673, 0.0512, 0.7563], ["O", 0.0309, 0.6938, 0.5458], ["Si", 0.9612, 0.5395, 0.571], ["O", 0.1772, 0.944, 0.5872], ["Si", 0.4301, 0.3248, 0.5235], ["O", 0.3018, 0.2798, 0.2671], ["O", 0.1815, 0.2795, 0.8169], ["O", 0.9628, 0.189, 0.387], ["O", 0.288, 0.1844, 0.5436], ["O", 0.4936, 0.0806, 0.8022], ["Si", 0.6977, 0.9214, 0.2849], ["O", 0.8071, 0.035, 0.5857], ["O", 0.3079, 0.8216, 0.5498], ["O", 0.6695, 0.431, 0.8665], ["O", 0.1043, 0.128, 0.6144], ["O", 0.3729, 0.657, 0.5905], ["Si", 0.9395, 0.9085, 0.2472], ["O", 0.7359, 0.7812, 0.7399], ["Zn", 0.9743, 0.0558, 0.3435], ["Si", 0.2257, 0.4233, 0.4967], ["O", 0.7735, 0.9659, 0.3351], ["Si", 0.2336, 0.1108, 0.5935], ["O", 0.0636, 0.7116, 0.3453], ["O", 0.3484, 0.2056, 0.7683], ["O", 0.977, 0.9077, 0.1932], ["O", 0.6925, 0.2194, 0.1977], ["O", 0.5332, 0.2955, 0.493], ["O", 0.6192, 0.3861, 0.6581], ["Zn", 0.3944, 0.3786, 0.3243], ["O", 0.2137, 0.939, 0.8009], ["Si", 0.74, 0.9779, 0.6374], ["O", 0.4979, 0.4946, 0.9096], ["Zn", 0.8511, 0.3507, 0.7406], ["O", 0.2539, 0.9273, 0.2958], ["O", 0.8489, 0.5395, 0.6078], ["O", 0.7024, 0.2045, 0.8686], ["Zn", 0.0269, 0.0775, 0.6728], ["Si", 0.4148, 0.6806, 0.3196], ["O", 0.2795, 0.5902, 0.5051], ["H", 0.3059, 0.1568, 0.2334], ["H", 0.66, 0.2814, 0.1873], ["H", 0.0774, 0.9532, 0.187], ["H", 0.0415, 0.2052, 0.1831], ["H", 0.5051, 0.5755, 0.9256], ["H", 0.9823, 0.7815, 0.8811], ["H", 0.7374, 0.9839, 0.8762], ["H", 0.616, 0.1447, 0.8515]]}, "structure_after_r2scan": {"lattice_angstrom": [[10.97, 0.0, 0.0], [-5.485, 9.5, 0.0], [0.0, 0.0, 28.726]], "sites_fractional": [["W", 0.1477, 0.6438, 0.0477], ["S", 0.8139, 0.3103, 0.9929], ["S", 0.8158, 0.3107, 0.1018], ["W", 0.3142, 0.9768, 0.0476], ["S", 0.9811, 0.6441, 0.9931], ["S", 0.9812, 0.6441, 0.1026], ["W", 0.1479, 0.1437, 0.0475], ["S", 0.8131, 0.8092, 0.9933], ["S", 0.8127, 0.8095, 0.1022], ["W", 0.3136, 0.4762, 0.0478], ["S", 0.9804, 0.1426, 0.9927], ["S", 0.9798, 0.1428, 0.1016], ["W", 0.4808, 0.8114, 0.048], ["S", 0.1479, 0.4774, 0.9928], ["S", 0.1471, 0.4766, 0.1023], ["W", 0.4808, 0.3102, 0.0476], ["S", 0.1473, 0.9766, 0.9929], ["S", 0.148, 0.9772, 0.1018], ["W", 0.6474, 0.6431, 0.0479], ["S", 0.3143, 0.3102, 0.9929], ["S", 0.3144, 0.31, 0.1023], ["W", 0.8129, 0.9759, 0.0475], ["S", 0.4805, 0.645, 0.9939], ["S", 0.4804, 0.6435, 0.1024], ["W", 0.6478, 0.1437, 0.0477], ["S", 0.3141, 0.8103, 0.9931], ["S", 0.3141, 0.8106, 0.1025], ["W", 0.815, 0.4772, 0.0478], ["S", 0.481, 0.1436, 0.9929], ["S", 0.4809, 0.1437, 0.1022], ["W", 0.9802, 0.8102, 0.0477], ["S", 0.649, 0.4767, 0.9935], ["S", 0.6476, 0.4763, 0.1025], ["W", 0.9811, 0.3104, 0.0472], ["S", 0.647, 0.9771, 0.993], ["S", 0.6477, 0.9775, 0.1026], ["O", 0.3666, 0.1942, 0.6313], ["O", 0.8855, 0.4143, 0.5366], ["Si", 0.1388, 0.3706, 0.7817], ["Si", 0.0058, 0.514, 0.8331], ["O", 0.4004, 0.71, 0.7273], ["Si", 0.1429, 0.2367, 0.2546], ["O", 0.2918, 0.9844, 0.4059], ["O", 0.596, 0.9903, 0.6358], ["O", 0.4202, 0.9132, 0.4578], ["O", 0.2726, 0.7565, 0.6574], ["Zn", 0.2787, 0.136, 0.3795], ["Si", 0.3326, 0.2879, 0.8141], ["Si", 0.1093, 0.7835, 0.782], ["O", 0.2754, 0.4412, 0.7473], ["Si", 0.0987, 0.8641, 0.3235], ["Zn", 0.6162, 0.0543, 0.5716], ["O", 0.52, 0.5802, 0.6953], ["O", 0.6001, 0.2176, 0.5985], ["O", 0.7167, 0.6596, 0.8403], ["O", 0.4685, 0.4426, 0.8194], ["O", 0.2697, 0.0707, 0.2193], ["Zn", 0.1017, 0.6602, 0.2484], ["O", 0.6074, 0.1245, 0.3679], ["O", 0.7758, 0.8594, 0.2547], ["O", 0.9824, 0.8148, 0.2804], ["Si", 0.1197, 0.3284, 0.395], ["O", 0.1593, 0.3978, 0.4456], ["Si", 0.2573, 0.886, 0.4519], ["O", 0.1194, 0.3321, 0.5357], ["O", 0.2295, 0.2854, 0.3742], ["O", 0.5327, 0.8121, 0.2886], ["O", 0.6716, 0.9605, 0.4388], ["Si", 0.8192, 0.8191, 0.8597], ["Si", 0.6096, 0.2603, 0.3423], ["Si", 0.1757, 0.8499, 0.5459], ["O", 0.9279, 0.456, 0.8836], ["O", 0.1273, 0.4858, 0.8151], ["O", 0.0274, 0.0724, 0.2704], ["Si", 0.6267, 0.1385, 0.2473], ["O", 0.456, 0.5728, 0.336], ["O", 0.9893, 0.2859, 0.7552], ["O", 0.4326, 0.9595, 0.7219], ["O", 0.3723, 0.4204, 0.4975], ["Si", 0.5752, 0.9575, 0.4799], ["O", 0.2004, 0.933, 0.4968], ["Zn", 0.1852, 0.6583, 0.3894], ["O", 0.6347, 0.2472, 0.2867], ["O", 0.9983, 0.5048, 0.2854], ["O", 0.1536, 0.7226, 0.444], ["O", 0.6996, 0.8236, 0.6499], ["O", 0.0572, 0.6775, 0.8265], ["O", 0.3419, 0.176, 0.8511], ["O", 0.8502, 0.4101, 0.8063], ["O", 0.0891, 0.9813, 0.3543], ["Zn", 0.8475, 0.0861, 0.7448], ["Si", 0.5929, 0.5096, 0.8583], ["O", 0.8887, 0.9155, 0.8137], ["Si", 0.791, 0.5153, 0.6602], ["O", 0.4602, 0.256, 0.3489], ["Si", 0.6815, 0.7096, 0.6892], ["Si", 0.1167, 0.4682, 0.3046], ["O", 0.993, 0.0211, 0.734], ["O", 0.8815, 0.4773, 0.6936], ["Si", 0.2452, 0.6176, 0.6268], ["Si", 0.3016, 0.9556, 0.2431], ["O", 0.1186, 0.461, 0.3625], ["Si", 0.3504, 0.0879, 0.8061], ["O", 0.2598, 0.5122, 0.6637], ["O", 0.6708, 0.0018, 0.7734], ["Zn", 0.7563, 0.0838, 0.3888], ["O", 0.7213, 0.0678, 0.26], ["O", 0.13, 0.2588, 0.1997], ["Si", 0.7706, 0.3567, 0.8597], ["O", 0.739, 0.404, 0.3617], ["Si", 0.5266, 0.3096, 0.614], ["Si", 0.3772, 0.7269, 0.5402], ["O", 0.658, 0.1993, 0.7263], ["Zn", 0.6171, 0.1628, 0.6625], ["O", 0.973, 0.7768, 0.7592], ["O", 0.64, 0.1045, 0.5091], ["O", 0.7868, 0.6548, 0.6753], ["Si", 0.3662, 0.5575, 0.7079], ["O", 0.9379, 0.8218, 0.8938], ["O", 0.0946, 0.5449, 0.6012], ["Zn", 0.9888, 0.185, 0.5679], ["O", 0.3727, 0.7599, 0.3619], ["O", 0.73, 0.8735, 0.8891], ["Zn", 0.4459, 0.9505, 0.3819], ["O", 0.4671, 0.0105, 0.2417], ["O", 0.8513, 0.0943, 0.6752], ["Zn", 0.7012, 0.3134, 0.5153], ["O", 0.2657, 0.6021, 0.2881], ["O", 0.0808, 0.3176, 0.2862], ["O", 0.21, 0.8108, 0.2148], ["Zn", 0.8962, 0.5445, 0.3383], ["O", 0.5178, 0.408, 0.5739], ["Si", 0.8994, 0.8721, 0.7606], ["O", 0.1843, 0.7392, 0.7433], ["O", 0.5358, 0.8359, 0.5215], ["Si", 0.3231, 0.7949, 0.7109], ["Si", 0.5679, 0.0549, 0.7568], ["O", 0.0337, 0.7001, 0.5474], ["Si", 0.9644, 0.5441, 0.5714], ["O", 0.1805, 0.951, 0.5881], ["Si", 0.4337, 0.333, 0.5244], ["O", 0.2997, 0.2852, 0.2691], ["O", 0.1821, 0.2811, 0.8163], ["O", 0.9638, 0.1941, 0.3879], ["O", 0.2923, 0.1912, 0.5441], ["O", 0.495, 0.0823, 0.8031], ["Si", 0.6983, 0.926, 0.2858], ["O", 0.81, 0.0441, 0.5858], ["O", 0.3106, 0.8275, 0.5513], ["O", 0.6561, 0.4042, 0.8656], ["O", 0.1058, 0.1344, 0.6142], ["O", 0.3758, 0.6616, 0.591], ["Si", 0.9403, 0.9121, 0.2482], ["O", 0.7423, 0.7898, 0.7387], ["Zn", 0.9728, 0.0597, 0.3443], ["Si", 0.229, 0.4316, 0.4979], ["O", 0.7721, 0.9688, 0.3364], ["Si", 0.2363, 0.1178, 0.594], ["O", 0.0619, 0.7162, 0.3481], ["O", 0.3446, 0.1997, 0.7689], ["O", 0.9752, 0.9076, 0.1943], ["O", 0.6904, 0.2227, 0.199], ["O", 0.5374, 0.3045, 0.494], ["O", 0.621, 0.3926, 0.6591], ["Zn", 0.3964, 0.3843, 0.3252], ["O", 0.2162, 0.934, 0.8037], ["Si", 0.7418, 0.9842, 0.6371], ["O", 0.5254, 0.5187, 0.907], ["Zn", 0.8526, 0.352, 0.7399], ["O", 0.254, 0.9305, 0.2989], ["O", 0.8486, 0.5383, 0.6078], ["O", 0.7108, 0.1929, 0.8701], ["Zn", 0.0289, 0.0881, 0.6728], ["Si", 0.4154, 0.6853, 0.3201], ["O", 0.2843, 0.5992, 0.5054], ["H", 0.3062, 0.1619, 0.2358], ["H", 0.6343, 0.2519, 0.1817], ["H", 0.0743, 0.9472, 0.187], ["H", 0.0389, 0.2156, 0.1849], ["H", 0.5221, 0.6018, 0.9157], ["H", 0.9856, 0.7723, 0.8844], ["H", 0.7266, 0.9547, 0.8781], ["H", 0.6206, 0.13, 0.8557]]}, "definitions": "The barrier for holes is the channel's valence edge less the insulator's, and that for electrons is the insulator's conduction edge less the channel's. By our own rule, the glass's valence edge passes over one filled level for every 20 anions, which in oxides usually puts it 0.2 to 0.7 eV under the highest, and with nitrogen can put it further. Its conduction edge passes over up to as many empty levels that are spread over fewer than ten atoms.", "run_times": ["r²SCAN and HSE06 on the channel in our DFT code, 2 runs (3 to 12 atoms): 22 to 28 s each on 16 vCPUs (AMD EPYC, Intel Xeon).", "melt, quench and vibrations of the glass with PET-MAD, 6 runs (119 atoms): 2,493 to 3,565 s each on 4 vCPUs (AMD EPYC).", "r²SCAN relaxation of the glass in our DFT code, 6 runs (119 atoms): 314 to 859 s each on 16 vCPUs (AMD EPYC).", "levels of the glass in our DFT code, once with HSE06 and twice with dielectric-dependent PBE0, 6 runs (119 atoms): 268 to 503 s each on 16 vCPUs (AMD EPYC, Intel Xeon).", "melt and quench of the film with PET-MAD, 16 runs (147 atoms): 1,758 to 3,210 s each on 4 vCPUs (AMD EPYC).", "relaxation of the sheet on the film with PET-MAD and D3, 16 runs (183 atoms): 460 to 771 s each on 4 vCPUs (AMD EPYC).", "r²SCAN+rVV10 relaxation of the stack in our DFT code, 16 runs (183 atoms): 66 to 204 s each on 16 vCPUs (AMD EPYC, Intel Xeon)."]}